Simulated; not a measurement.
{"formula": "KNiRhF5", "space_group": "Imma", "property": "magnetic ground state among collinear orders", "method": {"name": "r²SCAN+U (U = 2.4 eV on Ni)", "program": "dft", "known_error": "On oxides and halides with a U in our tests, it told rightly whether a magnet has a net moment or is an antiferromagnet in 158 of 184, missed measured ordered moments by 0.3 μB on average, and gave an order to 10 of 11 that really have none. Its competing phases and elements may have used any of our builds. Put on one zero, their energies agreed within 0.13 meV per atom in nine of ten, but about one magnetic run in fifty ended in another state."}, "notes": ["The moments are spins alone, and a site's is that within a sphere whose radius is about 0.4 of its atom's shortest bond.", "A label such as F2 counts that element's sites, in the structure's order.", "Moments that are too large can reverse the polarisation's sign, as they do in iron."], "caution": "Some of these results are doubtful; see the notes after them.", "structure": {"cell": {"a": 5.504, "b": 7.465, "c": 10.825}, "sites": [["K", "4e", 0, 0.25, 0.5865], ["Ni", "4a", 0, 0, 0], ["Rh", "4c", 0.25, 0.25, 0.25], ["F", "4e", 0, 0.25, 0.9343], ["F", "16j", 0.2416, 0.0616, 0.3794]], "relaxed_in": "r²SCAN+U (U = 2.4 eV on Ni)", "starting_structure": "a calculated one, made by putting other elements into a structure from the Materials Project or the Crystallography Open Database and relaxing it with the learned potential PET-OMat"}, "values": {"magnetic_order": "ferrimagnetic", "kind_of_order_is_decided_in_this_method": false, "net_moment_μB_per_formula_unit": 0.39, "magnetisation_T": 0.041, "site_moments_μB": {"Ni": [1.73, -1.73], "Rh": 0.28, "F2": [0.03, -0.03]}, "spin_polarisation_at_fermi_level_percent": -85, "list_of_orders": [{"order": "the ground state's order (spins opposed in all of the Ni–Ni pairs at 3.73 Å, none at 5.50 Å and all at 6.08 Å)", "energy_meV_per_magnetic_atom": -22}, {"order": "parallel spins on Ni with Rh opposed", "energy_meV_per_magnetic_atom": -19.8}, {"order": "spins opposed in all of the Ni–Ni pairs at 3.73 Å, none at 5.50 Å and none at 6.08 Å", "energy_meV_per_magnetic_atom": -17.9}, {"order": "spins opposed in none of the Ni–Ni pairs at 3.73 Å, none at 5.50 Å and all at 6.08 Å", "energy_meV_per_magnetic_atom": -9.2}, {"order": "parallel spins", "energy_meV_per_magnetic_atom": 0}]}, "ground_state": {"method": "r²SCAN+U", "program": "dft", "energy_above_hull_meV_per_atom": 54}, "notes_on_the_results": {"notes": ["By their coarse meshes of k-points, the list's energies can be several meV off.", "The polarisation is averaged over about 0.1 eV, and is negative since it favours the minority spin.", "The magnetic order is undecided, since the lowest states are too close to rank with confidence. One of them has a net moment of 1.6 μB per formula unit, and the values are for another. Spins are opposed in all of the Ni–Ni pairs at 3.73 Å.", "This is the lowest state found from 13 collinear starts. The list's distances and energies, per Ni, are from rougher runs with fewer k-points, on the structure relaxed from parallel spins. With the two compared states relaxed and with the full k-points, this state lies 1.0 meV per Ni below the state whose large Ni spins are parallel. The list leaves out further states, from −4.3 up.", "The electrons with a U may settle in several states, and this is the lowest that a search found in this cell.", "The crystal comes out as a metal with its U, which suits insulators: a U favours moments, and an order of charges or orbitals that would open a gap can be missed."]}}